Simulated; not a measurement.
{"formula": "Sr2YbOsO6", "space_group": "P2_1/c", "property": "relaxed structure and formation energy", "method": {"name": "r²SCAN", "program": "our DFT code", "known_error": "On oxides and halides in our tests, it missed measured formation enthalpies by 0.07 eV per atom and volumes by 1% on average. Its competing phases and elements may have used any of our builds. Put on one zero, their energies agreed within 0.13 meV per atom in nine of ten, but about one magnetic run in fifty ended in another state."}, "notes": ["A learned potential took the relaxation's first steps, and DFT finished it. No distortion of lower symmetry was looked for, except any that an order of spins or orbitals brings, so the crystal may be unstable against one.", "The values with spin–orbit coupling rest on a further run, with no atom moved and the spins started along c. All the others leave it out. In our tests on six compounds, our DFT code and VASP differed by 0.01 eV per atom on average in the coupling's effect on the formation energy.", "The hull is built from a list of measured and predicted phases of these elements, in the same method. Most of those were relaxed by a learned potential and then loosely by DFT, which in a few left the potential's cell as it was.", "In our tests the cohesive energies of 22 transition metals missed by 0.4 eV per atom on average, and a compound carries its elements' errors in proportion.", "A label such as O1 counts that element's sites, in the structure's order.", "The formation energy is relative to fcc Sr (ferromagnetic in r²SCAN, unlike the real metal; the moments lower that metal by about 8 meV per Sr atom), fcc Yb, hcp Os and O₂ molecules.", "Our list of phases has no other structure of this formula, so none was compared.", "r²SCAN binds trivalent Yb too weakly, by about 0.6 eV for each Yb atom beyond its usual error, and divalent YbCl₂ by 0.4, in our tests against measurement. It also puts Yb's filled 4f levels too high, which narrows the gap of a compound of divalent Yb or closes it.", "Beside the open 4f shell of trivalent Ce, Eu or Yb, the gap in r²SCAN usually opens at the 4f levels, and was 4 to 8 times too narrow in our tests on five oxides.", "The magnetic orders were compared without spin–orbit coupling, which is strong on Os, and can change which is lowest.", "r²SCAN can choose the wrong magnetic order, or give one to a crystal that really has none."], "structure": {"cell": {"a": 5.749, "b": 5.782, "c": 9.957, "beta": 125.15}, "sites": [["Sr", "4e", 0.2568, 0.0308, 0.7505], ["Yb", "2a", 0, 0, 0], ["Os", "2d", 0.5, 0, 0.5], ["O", "4e", 0.1961, 0.0146, 0.2644], ["O", "4e", 0.2665, 0.7029, 0.0353], ["O", "4e", 0.3351, 0.2301, 0.036]], "relaxed_in": "r²SCAN", "before_relaxation": {"source": "a guess, made by putting other elements into another crystal's structure, and relaxing or resizing it with learned potentials", "space_group": "P2_1/c", "cell": {"a": 5.772, "b": 5.807, "c": 9.986, "beta": 125.08}, "sites": [["Sr", "4e", 0.2575, 0.0322, 0.7504], ["Yb", "2a", 0, 0, 0], ["Os", "2d", 0.5, 0, 0.5], ["O", "4e", 0.1911, 0.0171, 0.2646], ["O", "4e", 0.268, 0.7021, 0.038], ["O", "4e", 0.3403, 0.2288, 0.0398]]}}, "values": {"formation_energy_eV_per_atom": -2.665, "energy_above_hull_meV_per_atom": 0, "cohesive_energy_eV_per_atom": 5.74, "band_gap_eV": 0.23, "gap_is_direct": true, "least_direct_gap_eV": 0.23, "density_g_per_cm3": 7.79, "volume_Å3_per_atom": 13.53, "magnetic_order": "antiferromagnetic", "kind_of_order_is_decided_in_this_method": true, "net_moment_μB_per_formula_unit": 0.0, "formation_energy_with_spin_orbit_eV_per_atom": -2.679, "band_gap_with_spin_orbit_eV": 0.25, "dimensions_of_bonding": 3, "is_polar": false, "nearest_neighbours_Å": {"Os–O": 1.96, "Yb–O": 2.19, "Sr–O": 2.53}, "neighbours": {"Sr": "10 O at 2.53 to 3.24 Å [2 more O at 3.38 to 3.40 Å]", "Yb": "6 O at 2.19 Å [YbO₆ octahedron]", "Os": "6 O at 1.96 Å [OsO₆ octahedron]", "O1": "1 Os at 1.96 Å, 1 Yb at 2.19 Å and 4 Sr (2 at 2.53 to 2.67 and 2 at 3.18 to 3.24 Å)", "O2": "1 Os at 1.96 Å, 1 Yb at 2.19 Å and 3 Sr (1 at 2.56, 1 at 2.77 and 1 at 2.88 Å)", "O3": "1 Os at 1.96 Å, 1 Yb at 2.19 Å and 3 Sr (1 at 2.56, 1 at 2.79 and 1 at 2.85 Å)"}, "shortest_distances_of_other_pairs_Å": {"Sr–Os": 3.39, "Sr–Yb": 3.39}, "lowest_mixture_of_other_formulas": [{"formula": "Sr2OsO5", "space_group": "C2/m", "share_of_atoms": 0.4, "formation_energy_eV_per_atom": -2.281, "structure_is_from": "our own calculations"}, {"formula": "Sr3OsO6", "space_group": "P-1", "share_of_atoms": 0.333, "formation_energy_eV_per_atom": -2.449, "structure_is_by_analogy": true}, {"formula": "Yb2O3", "space_group": "Ia-3", "share_of_atoms": 0.25, "formation_energy_eV_per_atom": -3.469, "structure_is_from": "the Materials Project"}, {"formula": "Os", "share_of_atoms": 0.017}], "energy_above_that_mixture_meV_per_atom": -69}, "notes_on_the_results": {"notes": ["Through its 10 O, Sr shares faces with 2 Sr, 2 Yb and 2 Os, edges with 4 Sr, 2 Yb and 2 Os, and corners with 8 Sr. Through its 6 O, Yb shares faces with 4 Sr, edges with 4 Sr, and corners with 6 Os. Through its 6 O, Os shares faces with 4 Sr, edges with 4 Sr, and corners with 6 Yb.", "The relaxed crystal is itself among the listed phases, one built by analogy with a form of Sr₂YOsO₆.", "The band gap is direct, at the zone-boundary point k = (0.5, 0.5, 0). The conduction bands are as low at the zone-boundary point k = (0, 0, 0.5), to within 0.01 eV. Here k is in the reciprocal axes of the conventional cell.", "Spin–orbit coupling changes the gap by at most a third, and on average narrows the direct gaps by under a third of the least one, so the bands are taken not to be inverted by it."]}, "run_times": {"relaxation_and_ground_state": ["The learned potential PET-MAD, first guess at the structure, which DFT may not use (20 atoms): 11 s on 4 vCPUs (AMD EPYC).", "Our DFT code, r²SCAN single point, 2 runs (20 atoms): 17 s (72 k-points, light settings) and 46 s (36 k-points, spin-polarised) on 4 vCPUs (Intel Xeon).", "Our DFT code, r²SCAN single point, 24 runs (spin-polarised): from 16 s (20 atoms, 72 k-points, light settings) to 93 s (20 atoms, 350 k-points) on 16 vCPUs (Intel Xeon), summing to 16 min.", "Our DFT code, r²SCAN relaxation, 3 runs (20 atoms, spin-polarised): from 28 s (72 k-points, 4 steps) to 62 s (150 k-points, 5 steps) on 16 vCPUs (Intel Xeon), summing to 2.0 min.", "Our DFT code, r²SCAN single point with band energies, 4 runs (20 atoms, spin-polarised): from 23 s (48 k-points, bands at 14 k-points) to 79 s (150 k-points, bands at 46 k-points) on 16 vCPUs (Intel Xeon), summing to 3.5 min.", "Our DFT code, r²SCAN+SOC single point with band energies, 2 runs (20 atoms, 48 k-points): 51 s (bands at 14 k-points) and 1.7 min (with a search for the band edges over many further k-points) on 16 vCPUs (Intel Xeon).", "Together these used 6.5 vCPU-hours."]}}